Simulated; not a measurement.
{"formula": "FrCoF4", "space_group": "P-1", "property": "relaxed structure and formation energy", "method": {"name": "r²SCAN+U (U = 2.3 eV on Co)", "program": "dft", "known_error": "On oxides and halides with a U in our tests, it missed measured formation enthalpies by 0.03 eV per atom and volumes by 1% on average."}, "notes": ["DFT took every step of the relaxation. No distortion of lower symmetry was looked for, except any that an order of spins or orbitals brings, so the crystal may be unstable against one.", "The values with spin–orbit coupling rest on a further run, with no atom moved and the spins started along c. All the others leave it out.", "The hull is built from a list of measured and predicted phases of these elements, in the same method. Most of those were relaxed by a learned potential and then loosely by DFT, which in a few left the potential's cell as it was.", "The energies of the metals with a U, and of O₂, F₂ and Cl₂, each have a shift that is fitted to measured formation enthalpies.", "In our tests on fluorides of Cr and Co, the method favoured the metal's higher valence by about 0.2 eV per metal atom, which bears on the energy above the hull.", "A label such as F1 counts that element's sites, in the structure's order.", "The formation energy is relative to bcc Fr (a calculated form, as the solid has never been made), Co's fitted energy and F₂'s fitted energy.", "Nearly all the compounds of Fr from which the hull is built are copies of like elements' compounds, so a missing competing phase is likelier than usual.", "Francium has no stable isotope, so this crystal is radioactive.", "Its gap is called direct or indirect in the zone of the magnetic cell, which is twice as large as the crystal's primitive cell and folds its bands.", "In our tests on five chlorides and bromides, the gap in r²SCAN with a U was up to 1.5 eV too narrow. We have tested no fluoride, whose gap may be several eV too narrow.", "r²SCAN+U can choose the wrong magnetic order, or give one to a crystal that really has none."], "caution": "Some of these results are doubtful; see the notes after them.", "structure": {"cell": {"a": 5.117, "b": 6.815, "c": 7.464, "alpha": 112.7, "beta": 108.53, "gamma": 92.9}, "sites": [["Fr", "2i", 0.0672, 0.1881, 0.3439], ["Co", "2i", 0.316, 0.6036, 0.1198], ["F", "2i", 0.0662, 0.3226, 0.9804], ["F", "2i", 0.291, 0.6385, 0.3748], ["F", "2i", 0.3563, 0.529, 0.8398], ["F", "2i", 0.5147, 0.1215, 0.7924]], "relaxed_in": "r²SCAN+U (U = 2.3 eV on Co)", "before_relaxation": {"source": "a guess, made by putting other elements into another crystal's structure, with its cell estimated from like compounds, by learned potentials and a fit to DFT's volumes", "space_group": "P-1", "cell": {"a": 4.952, "b": 6.723, "c": 7.505, "alpha": 112.49, "beta": 108.83, "gamma": 91.78}, "sites": [["Fr", "2i", 0.1075, 0.1766, 0.3522], ["Co", "2i", 0.303, 0.5877, 0.1049], ["F", "2i", 0.0471, 0.3071, 0.9724], ["F", "2i", 0.2711, 0.6215, 0.3507], ["F", "2i", 0.3595, 0.5406, 0.8508], ["F", "2i", 0.4857, 0.1366, 0.774]]}}, "values": {"formation_energy_eV_per_atom": -2.484, "energy_above_hull_meV_per_atom": 23, "band_gap_eV": 2.49, "gap_is_direct": true, "least_direct_gap_eV": 2.49, "density_g_per_cm3": 5.33, "volume_Å3_per_atom": 18.59, "magnetic_order": "antiferromagnetic", "kind_of_order_is_decided_in_this_method": true, "net_moment_μB_per_formula_unit": 0.0, "formation_energy_with_spin_orbit_eV_per_atom": -2.483, "band_gap_with_spin_orbit_eV": 2.46, "dimensions_of_bonding": 3, "is_polar": false, "nearest_neighbours_Å": {"Co–F": 1.79, "Fr–F": 3.12}, "neighbours": {"Fr": "10 F at 3.12 to 3.61 Å [2 more F at 4.02 to 4.04 Å]", "Co": "6 F at 1.79 to 2.03 Å [CoF₆ octahedron, uneven bonds, angles 77 to 100°]", "F1": "2 Co at 1.94 and 2.02 Å (103° apart) and 2 Fr at 3.18 and 3.26 Å", "F2": "1 Co at 1.87 Å and 3 Fr (1 at 3.12 and 2 at 3.15 Å)", "F3": "2 Co at 1.94 and 2.03 Å (100° apart) and 2 Fr at 3.29 and 3.30 Å", "F4": "1 Co at 1.79 Å and 3 Fr (1 at 3.18, 1 at 3.20 and 1 at 3.61 Å)"}, "shortest_distances_of_other_pairs_Å": {"Co–Co": 3.03, "Fr–Co": 3.89}, "lowest_mixture_of_other_formulas": [{"formula": "Fr3Co2F9", "space_group": "Cmcm", "share_of_atoms": 0.778, "formation_energy_eV_per_atom": -2.569, "structure_is_by_analogy": true}, {"formula": "CoF3", "space_group": "C2/c", "share_of_atoms": 0.222, "formation_energy_eV_per_atom": -2.131}], "energy_above_that_mixture_meV_per_atom": -12}, "notes_on_the_results": {"notes": ["Through its 6 F, Co shares edges with 2 Co. That count leaves out Fr.", "The crystal lies 23 meV per atom above another structure of this formula, one built by analogy with a form of CsFeF₄, in space group P4/nmm. That structure has a formation energy of −2.507 eV per atom and 16.8 Å³ per atom, and is listed with 24 atoms in its primitive cell. On its own mesh of k-points, that structure's gap is 2.7 eV in r²SCAN+U (a full calculation may find another magnetic order, and a gap that differs by about 1 eV).", "Occupations of the d shells' natural orbitals, out of 1 for each spin, with U = 2.3 eV on Co: Co, majority 1.00 × 3, 0.99 × 2 and minority 1.00, 0.31, 0.19, 0.14, 0.12.", "The electrons with a U may settle in several states, and this is the lowest that a search found in this cell."]}, "run_times": {"relaxation_and_ground_state": ["r²SCAN+U single point, 12 runs (12 atoms): from 23 s (36 k-points, light settings) to 5.5 min (48 k-points, spin-polarised, light settings) on 4 vCPUs (Intel Xeon), summing to 34 min.", "r²SCAN+U single point, 18 runs (spin-polarised): from 22 s (24 atoms, 18 k-points, light settings) to 8.2 min (24 atoms, 96 k-points) on 16 vCPUs (Intel Xeon), summing to 32 min.", "r²SCAN+U search for the lowest filling of the orbitals, 2 runs (spin-polarised, light settings): 82 s (24 atoms, 8 k-points) and 2.9 min (12 atoms, 12 k-points) on 4 vCPUs (Intel Xeon).", "r²SCAN+U relaxation, 4 runs: from 44 s (12 atoms, 45 k-points, 10 steps) to 6.7 min (24 atoms, 3×3×3 k-mesh, spin-polarised, 6 steps) on 16 vCPUs (Intel Xeon), summing to 19 min.", "r²SCAN+U relaxation, with its SCF unconverged (24 atoms, 3×3×3 k-mesh, spin-polarised): 2.3 min on 16 vCPUs (Intel Xeon).", "r²SCAN+U single point with band energies, 3 runs (24 atoms, spin-polarised): from 41 s (18 k-points, bands at 12 k-points) to 2.1 min (96 k-points, bands at 92 k-points) on 16 vCPUs (Intel Xeon), summing to 4.5 min.", "r²SCAN+U+SOC single point with band energies (24 atoms, 18 k-points, bands at 12 k-points): 5.2 min on 16 vCPUs (Intel Xeon).", "Together these used 19 vCPU-hours."]}}